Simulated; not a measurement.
{"formula": "LiEuGdSe3", "space_group": "C2/m", "property": "band gap", "method": {"name": "HSE06, without phonons or spin–orbit coupling", "program": "our DFT code", "known_error": "In our tests on three rock-salt chalcogenides of divalent europium, HSE06's gap was 1 to 1.5 eV narrower than the measured one, and we have no test on its other compounds."}, "notes": ["Whether the gap is direct is judged in the zone of the magnetic cell, which is twice as large as the crystal's primitive cell and folds its bands.", "With divalent europium this gap depends on the code: VASP's is usually about 0.3 eV narrower than our DFT code's.", "HSE06 with spin–orbit coupling isn't set up here for magnets.", "The remaining notes are on the crystal's structure and ground state.", "r²SCAN can make the volume of a compound of divalent Eu 5% too small."], "caution": "The crystal's structure or ground state is in some doubt; see the notes after the results.", "structure": {"cell": {"a": 17.634, "b": 4.083, "c": 8.52, "beta": 104.23}, "sites": [["Li", "4i", 0.0011, 0, 0.6984], ["Eu", "4i", 0.3663, 0, 0.9333], ["Gd", "4i", 0.3333, 0, 0.4079], ["Se", "2a", 0, 0, 0], ["Se", "2d", 0, 0.5, 0.5], ["Se", "4i", 0.1657, 0, 0.3515], ["Se", "4i", 0.1772, 0, 0.829]], "relaxed_in": "r²SCAN+rVV10", "starting_structure": "a calculated one from the Open Quantum Materials Database"}, "values": {"band_gap_eV": 0.94, "gap_type": "indirect", "least_direct_gap_eV": 0.97, "band_gap_with_spin_orbit_eV": null}, "ground_state": {"method": "r²SCAN+rVV10", "program": "our DFT code", "energy_above_hull_meV_per_atom": 11, "band_gap_eV": 0.0, "magnetic_order": "antiferromagnetic", "kind_of_order_is_decided_in_this_method": false}, "notes_on_the_results": {"notes": ["The structure was relaxed as a metal's, since r²SCAN+rVV10 leaves it no gap.", "The remaining notes are on the crystal's structure and ground state.", "The magnetic order is undecided, since the lowest states are too close to rank with confidence.", "r²SCAN puts europium's filled 4f states too high, which often closes a gap. In that functional the crystal's electrons nearly fill whole bands, so the real one may well be a semiconductor.", "r²SCAN+rVV10 can choose the wrong magnetic order in a metal."]}, "run_times": {"this_property": ["Our DFT code, HSE06 single point with band energies, 2 runs (24 atoms, 24 k-points, spin-polarised): 1.8 min (bands at 6 k-points) and 2.8 min (bands at 5 k-points) on 32 vCPUs (Intel Xeon).", "Our DFT code, PBEsol+U single point (24 atoms, 12 k-points, spin-polarised): 26 s on 4 vCPUs (Intel Xeon).", "Our DFT code, HSE06 single point (24 atoms, 24 k-points, spin-polarised): 68 s on 32 vCPUs (Intel Xeon).", "Together these used 3.1 vCPU-hours."]}}